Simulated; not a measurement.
{"formula": "CeAuPb", "space_group": "P6_3/mmc", "property": "Mössbauer parameters", "of": {"nucleus": "197Au"}, "method": {"name": "r²SCAN", "program": "dft", "known_error": "Those of linear gold(I) were 11 to 38% too small, and those of square-planar gold(III) up to 1.9 mm/s off, most of all where the measured one is near zero. These runs use the DFT code's usual PAW data, as the ground state did."}, "notes": ["The hyperfine field rests on the calculated magnetic order, leaves out its orbital and dipolar parts, which can be as large, and isn't given as a value. It has hardly been tested at this nucleus, and may be several times off.", "Spin–orbit coupling is left out, which can move the gradients at and beside Ce, Au and Pb. In our tests it moved some heavy elements' by next to nothing, and Bi's in Bi₂Se₃ by over half.", "The gradients are those of the magnetic state, whose order, uneven filling of the orbitals or slight distortion can give a site a gradient or an asymmetry that the structure's symmetry forbids.", "The line was fitted to shifts from −1.47 to +2.45 mm/s, so one outside that range may be further off.", "The remaining notes are on the crystal's structure and ground state.", "A real form can lie above another if it is made at high pressure or temperature. DFT can also misrank two forms, as r²SCAN puts rutile above anatase, and hcp Co above bcc.", "r²SCAN leaves the 4f electron of trivalent Ce at the Fermi level, which can make an insulator a metal. A partly filled 4f shell has several states in r²SCAN, and a calculation can end in one that is up to 0.1 eV per atom above the lowest.", "r²SCAN can give a metal moments that are too large, or that the real one lacks, and can choose the wrong order."], "caution": "The crystal's structure or ground state is in some doubt; see the notes after the results.", "values": {"sites": {"Au": {"isomer_shift_mm_per_s": null, "quadrupole_splitting_mm_per_s": 2.28, "Vzz_1e21_V_per_m2": 21.5, "asymmetry": 0.02, "Vzz_axis": "along c", "contact_hyperfine_field_T": null}}}, "structure": {"cell": {"a": 4.843, "c": 7.887}, "sites": [["Ce", "2a", 0, 0, 0], ["Au", "2c", "1/3", "2/3", 0.25], ["Pb", "2d", "1/3", "2/3", 0.75]], "relaxed_in": "r²SCAN", "starting_structure": "a calculated one from the Materials Project"}, "ground_state": {"method": "r²SCAN", "program": "dft", "energy_above_hull_meV_per_atom": 109, "magnetic_order": "antiferromagnetic", "kind_of_order_is_decided_in_this_method": false}, "notes_on_the_results": {"notes": ["The parameters are for atoms at rest. Velocities are for the γ ray of 77.3 keV. The splitting has the sign of eQVzz, for the ground level's tabulated quadrupole moment Q of +547 mb (Stone, IAEA, INDC(NDS)-0833, 2021).", "At Au the isomer shift comes out as +3.48 mm/s.", "At Au the calculation gives a contact hyperfine field of size 4.1 T.", "By Löwdin's projections in the DFT code, Au's d orbitals hold 9.64 electrons, and dxy + dx²−y² − (dxz + dyz)/2 − dz² is −0.08, with z along the axis of Vzz. These counts move charge from anions to cations, so they compare only between sites with like neighbours, and to about 0.03 electron. A positive imbalance makes Vzz more positive, but uneven p orbitals, which aren't counted, often outweigh it.", "The isomer shift is against a source in Pt, from the density at the nucleus by a straight line that is fitted to the measured shifts of 12 sites. It misses those by nearly a fifth of their range, so the shift isn't given as a value.", "The remaining notes are on the crystal's structure and ground state.", "The crystal lies 109 meV per atom above another structure of this formula, one built by analogy with a form of GdAuPb, in space group F-43m.", "The magnetic order is undecided, since the states that were compared may fill their orbitals differently."]}, "run_times": {"this_property": ["r²SCAN single point with electric field gradients (12 atoms, 600 k-points, spin-polarised): 3.3 min on 16 vCPUs (Intel Xeon).", "r²SCAN single point with electric field gradients on a coarser k-mesh as a check (12 atoms, 300 k-points, spin-polarised): 4.6 min on 4 vCPUs (Intel Xeon).", "r²SCAN single point (12 atoms, 350 k-points, spin-polarised): 2.3 min on 16 vCPUs (AMD EPYC).", "Together these used 1.8 vCPU-hours."]}}